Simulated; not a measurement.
{"formula": "La5Ga2Ge", "space_group": "I4/mcm", "property": "a calculation that gave no result", "of": {"calculation": "the spins' linear response", "settings": {"transition": "Curie", "functional": "r2SCAN"}}, "method": {"name": "the spins' linear response, for the crystal as relaxed in r²SCAN", "program": "dft"}, "notes": ["The remaining notes are on the crystal's structure and ground state.", "r²SCAN can give a metal moments that are too large, or that the real one lacks, and can choose the wrong order."], "structure": {"cell": {"a": 8.331, "c": 13.587}, "sites": [["La", "4c", 0, 0, 0], ["La", "16l", 0.1731, 0.6731, 0.1499], ["Ga", "8h", 0.3808, 0.8808, 0], ["Ge", "4a", 0, 0, 0.25]], "relaxed_in": "r²SCAN", "starting_structure": "a calculated one from the Alexandria database"}, "ground_state": {"method": "r²SCAN", "program": "dft", "energy_above_hull_meV_per_atom": 19, "magnetic_order": "ferromagnetic"}, "notes_on_the_results": {"notes": ["The calculation in r²SCAN gave no ordering temperature. The response couldn't be completed, as happens where a moment dies on the finer mesh or the state is unstable, so there are no values."]}, "run_times": {"this_calculation": ["r²SCAN single point (16 atoms, 32 k-points, spin-polarised, light settings): 37 s on 4 vCPUs (Intel Xeon).", "r²SCAN single point with exchange couplings, stopped by an error (16 atoms, 6×6×6 k-mesh, spin-polarised): 2.7 min on 16 vCPUs (Intel Xeon).", "Together these used 46 vCPU-minutes."]}}